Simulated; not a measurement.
{"material": "amorphous Ge₀.₉Hf₀.₁O₂ on GaN", "family": "amorphous insulators on GaN and silicon carbide", "design": {"channel": "GaN", "host": "Ge", "guest": "Hf", "share": 0.1, "nitrogen": 0}, "what": "one periodic stack of amorphous Ge₀.₉Hf₀.₁O₂ and GaN(0001), with two interfaces", "formula": "Ga120Hf4Ge36H18N120O89", "method": "Quenched from the melt with the learned potential PET-MAD, and partly relaxed in r²SCAN with the channel's inner planes held. The barriers use this stack's line-up, HSE06 edges for the channel, and dielectric-dependent PBE0 edges for the vibrating glass. The channel is two mirrored halves, whose backs are capped with hydrogen and face each other across a gap.", "check_against_measurements": {"summary": "Barriers for holes were compared with 18 photoemission values from three groups, mostly of simple oxides on GaN. A change of insulator within one group's values was 0.63 eV off, against 1.03 eV for predicting no change, but among the metal oxides alone it was hardly better than predicting no change. Barriers for electrons failed the same check (1.6 eV off, no better than no change), and oxynitrides, the interface's own dipole and the other properties are unchecked.", "properties": {"barrier for holes": {"bar": "missed, with an error in a change of 0.63 eV, where 0.5 was allowed and predicting no change gives 1.03", "least_change_taken_as_resolved": "0.65 eV"}}, "failed": {"barrier for electrons": "an error in a change of 1.63 eV, against a bar of 0.50 and 1.60 for predicting no change"}}, "known_limit": "Against 12 measured cases on GaN and SiC, ten of this method's conduction edges were within about 0.8 eV, as often high as low. MgO's was about 3 eV too low, and that of an oxide of Al and Ti 1.5 eV too high. So a change in the barrier for electrons between insulators was no better than predicting none.", "caveats": ["By our own rule, a cell is partly crystallised if its cations' strongest Bragg peak is over half a perfect crystal's. Glassy ones have 0.15 to 0.4 of it, and some lie between.", "The hybrid's gaps of these glasses can miss those of real films by about 2 eV either way. Silica's is 9.9 eV against a measured 8.9 (Afanas'ev and Stesmans, 2000), and MgO's barriers on GaN are 2.3 eV for holes and 0.1 for electrons, against a measured 1.2 and 2.8 (Supardan and colleagues, 2019)."], "quench_ps": 13.8, "partly_crystallised": false, "strongest_bragg_peak_of_the_cations": 0.238, "barriers_ev": {"electrons": 1.665, "holes": 1.936}, "r2scan_gap_at_one_k_point_ev": 2.236, "largest_force_left_ev_angstrom": 0.052, "structure_from_learned_potential": {"lattice_angstrom": [[9.567, 5.524, 0.0], [-9.567, 5.524, 0.0], [0.0, 0.0, 49.8]], "sites_fractional": [["Ga", 0.0066, 0.5059, 0.5632], ["Ga", 0.1684, 0.8356, 0.5633], ["Ga", 0.0, 0.0065, 0.5637], ["Ga", 0.167, 0.3323, 0.5646], ["Ga", 0.3358, 0.669, 0.5623], ["Ga", 0.3316, 0.1699, 0.5627], ["Ga", 0.5011, 0.5014, 0.5608], ["Ga", 0.6687, 0.8362, 0.5631], ["Ga", 0.4987, 0.0031, 0.5632], ["Ga", 0.6697, 0.3391, 0.5633], ["Ga", 0.8343, 0.6689, 0.561], ["Ga", 0.8368, 0.1721, 0.5627], ["N", 0.1722, 0.6735, 0.5498], ["N", 0.333, 0.0036, 0.5504], ["N", 0.1661, 0.1674, 0.5499], ["N", 0.3326, 0.4986, 0.5502], ["N", 0.5031, 0.8395, 0.5503], ["N", 0.4999, 0.3335, 0.5504], ["N", 0.6676, 0.6689, 0.5491], ["N", 0.8335, 0.0024, 0.5504], ["N", 0.6669, 0.1703, 0.5513], ["N", 0.8377, 0.5029, 0.5501], ["N", 0.0015, 0.8378, 0.551], ["N", 0.0046, 0.3385, 0.5505], ["Ga", 0.1674, 0.6677, 0.511], ["Ga", 0.3332, 0.0003, 0.5113], ["Ga", 0.1664, 0.1669, 0.5112], ["Ga", 0.3324, 0.4991, 0.5112], ["Ga", 0.5005, 0.8343, 0.5113], ["Ga", 0.4999, 0.3329, 0.511], ["Ga", 0.6668, 0.6674, 0.5105], ["Ga", 0.8334, 1.0, 0.5113], ["Ga", 0.6666, 0.167, 0.5116], ["Ga", 0.8342, 0.5001, 0.5111], ["Ga", 0.0008, 0.8346, 0.5114], ["Ga", 0.0013, 0.3344, 0.5115], ["N", 0.0, 0.5, 0.4984], ["N", 0.1667, 0.8333, 0.4984], ["N", 0.0, 0.0, 0.4984], ["N", 0.1667, 0.3333, 0.4984], ["N", 0.3333, 0.6667, 0.4984], ["N", 0.3333, 0.1667, 0.4984], ["N", 0.5, 0.5, 0.4984], ["N", 0.6667, 0.8333, 0.4984], ["N", 0.5, 0.0, 0.4984], ["N", 0.6667, 0.3333, 0.4984], ["N", 0.8333, 0.6667, 0.4984], ["N", 0.8333, 0.1667, 0.4984], ["Ga", 0.0, 0.5, 0.4591], ["Ga", 0.1667, 0.8333, 0.4591], ["Ga", 0.0, 0.0, 0.4591], ["Ga", 0.1667, 0.3333, 0.4591], ["Ga", 0.3333, 0.6667, 0.4591], ["Ga", 0.3333, 0.1667, 0.4591], ["Ga", 0.5, 0.5, 0.4591], ["Ga", 0.6667, 0.8333, 0.4591], ["Ga", 0.5, 0.0, 0.4591], ["Ga", 0.6667, 0.3333, 0.4591], ["Ga", 0.8333, 0.6667, 0.4591], ["Ga", 0.8333, 0.1667, 0.4591], ["N", 0.1667, 0.6667, 0.4462], ["N", 0.3333, 1.0, 0.4462], ["N", 0.1667, 0.1667, 0.4462], ["N", 0.3333, 0.5, 0.4462], ["N", 0.5, 0.8333, 0.4462], ["N", 0.5, 0.3333, 0.4462], ["N", 0.6667, 0.6667, 0.4462], ["N", 0.8333, 1.0, 0.4462], ["N", 0.6667, 0.1667, 0.4462], ["N", 0.8333, 0.5, 0.4462], ["N", 0.0, 0.8333, 0.4462], ["N", 1.0, 0.3333, 0.4462], ["Ga", 0.1667, 0.6667, 0.4069], ["Ga", 0.3333, 1.0, 0.4069], ["Ga", 0.1667, 0.1667, 0.4069], ["Ga", 0.3333, 0.5, 0.4069], ["Ga", 0.5, 0.8333, 0.4069], ["Ga", 0.5, 0.3333, 0.4069], ["Ga", 0.6667, 0.6667, 0.4069], ["Ga", 0.8333, 1.0, 0.4069], ["Ga", 0.6667, 0.1667, 0.4069], ["Ga", 0.8333, 0.5, 0.4069], ["Ga", 0.0, 0.8333, 0.4069], ["Ga", 1.0, 0.3333, 0.4069], ["N", 0.0, 0.5, 0.3941], ["N", 0.1667, 0.8333, 0.3941], ["N", 0.0, 0.0, 0.3941], ["N", 0.1667, 0.3333, 0.3941], ["N", 0.3333, 0.6667, 0.3941], ["N", 0.3333, 0.1667, 0.3941], ["N", 0.5, 0.5, 0.3941], ["N", 0.6667, 0.8333, 0.3941], ["N", 0.5, 0.0, 0.3941], ["N", 0.6667, 0.3333, 0.3941], ["N", 0.8333, 0.6667, 0.3941], ["N", 0.8333, 0.1667, 0.3941], ["Ga", 0.0, 0.5, 0.3548], ["Ga", 0.1667, 0.8333, 0.3548], ["Ga", 0.0, 0.0, 0.3548], ["Ga", 0.1667, 0.3333, 0.3548], ["Ga", 0.3333, 0.6667, 0.3548], ["Ga", 0.3333, 0.1667, 0.3548], ["Ga", 0.5, 0.5, 0.3548], ["Ga", 0.6667, 0.8333, 0.3548], ["Ga", 0.5, 0.0, 0.3548], ["Ga", 0.6667, 0.3333, 0.3548], ["Ga", 0.8333, 0.6667, 0.3548], ["Ga", 0.8333, 0.1667, 0.3548], ["N", 0.1667, 0.6667, 0.3419], ["N", 0.3333, 1.0, 0.3419], ["N", 0.1667, 0.1667, 0.3419], ["N", 0.3333, 0.5, 0.3419], ["N", 0.5, 0.8333, 0.3419], ["N", 0.5, 0.3333, 0.3419], ["N", 0.6667, 0.6667, 0.3419], ["N", 0.8333, 1.0, 0.3419], ["N", 0.6667, 0.1667, 0.3419], ["N", 0.8333, 0.5, 0.3419], ["N", 0.0, 0.8333, 0.3419], ["N", 1.0, 0.3333, 0.3419], ["H", 0.3333, 1.0, 0.3215], ["H", 0.1667, 0.1667, 0.3215], ["H", 0.3333, 0.5, 0.3215], ["H", 0.5, 0.8333, 0.3215], ["H", 0.6667, 0.6667, 0.3215], ["H", 0.6667, 0.1667, 0.3215], ["H", 0.8333, 0.5, 0.3215], ["H", 0.0, 0.8333, 0.3215], ["H", 1.0, 0.3333, 0.3215], ["Ga", 0.0065, 0.4993, 0.9966], ["Ga", 0.1586, 0.8285, 0.9983], ["Ga", 0.0014, 0.0042, 0.0008], ["Ga", 0.1671, 0.3305, 0.9989], ["Ga", 0.3379, 0.6725, 0.0008], ["Ga", 0.3329, 0.1685, 0.001], ["Ga", 0.4982, 0.5, 0.0063], ["Ga", 0.6716, 0.8379, 0.0], ["Ga", 0.4969, 0.0031, 0.9978], ["Ga", 0.6711, 0.3332, 0.9981], ["Ga", 0.8332, 0.6634, 0.9995], ["Ga", 0.8282, 0.1619, 0.0002], ["N", 0.1668, 0.6679, 0.0124], ["N", 0.3282, 0.9959, 0.0114], ["N", 0.17, 0.1703, 0.0141], ["N", 0.3332, 0.5018, 0.014], ["N", 0.505, 0.8411, 0.0118], ["N", 0.5052, 0.3357, 0.0128], ["N", 0.6673, 0.6664, 0.0128], ["N", 0.8353, 0.0013, 0.0141], ["N", 0.6608, 0.165, 0.013], ["N", 0.8383, 0.498, 0.0117], ["N", 0.9965, 0.8334, 0.0125], ["N", 0.9986, 0.3306, 0.0115], ["Ga", 0.1655, 0.6664, 0.0515], ["Ga", 0.3326, 0.9984, 0.0513], ["Ga", 0.167, 0.1677, 0.0524], ["Ga", 0.3316, 0.4998, 0.0529], ["Ga", 0.5011, 0.8353, 0.0515], ["Ga", 0.5014, 0.3323, 0.0525], ["Ga", 0.6686, 0.6682, 0.0526], ["Ga", 0.8341, 0.0009, 0.0524], ["Ga", 0.6656, 0.1662, 0.0517], ["Ga", 0.8346, 0.499, 0.0511], ["Ga", 0.0, 0.8337, 0.0517], ["Ga", 0.9997, 0.3334, 0.0511], ["N", 0.0, 0.5, 0.065], ["N", 0.1667, 0.8333, 0.065], ["N", 0.0, 0.0, 0.065], ["N", 0.1667, 0.3333, 0.065], ["N", 0.3333, 0.6667, 0.065], ["N", 0.3333, 0.1667, 0.065], ["N", 0.5, 0.5, 0.065], ["N", 0.6667, 0.8333, 0.065], ["N", 0.5, 0.0, 0.065], ["N", 0.6667, 0.3333, 0.065], ["N", 0.8333, 0.6667, 0.065], ["N", 0.8333, 0.1667, 0.065], ["Ga", 0.0, 0.5, 0.1043], ["Ga", 0.1667, 0.8333, 0.1043], ["Ga", 0.0, 0.0, 0.1043], ["Ga", 0.1667, 0.3333, 0.1043], ["Ga", 0.3333, 0.6667, 0.1043], ["Ga", 0.3333, 0.1667, 0.1043], ["Ga", 0.5, 0.5, 0.1043], ["Ga", 0.6667, 0.8333, 0.1043], ["Ga", 0.5, 0.0, 0.1043], ["Ga", 0.6667, 0.3333, 0.1043], ["Ga", 0.8333, 0.6667, 0.1043], ["Ga", 0.8333, 0.1667, 0.1043], ["N", 0.1667, 0.6667, 0.1172], ["N", 0.3333, 1.0, 0.1172], ["N", 0.1667, 0.1667, 0.1172], ["N", 0.3333, 0.5, 0.1172], ["N", 0.5, 0.8333, 0.1172], ["N", 0.5, 0.3333, 0.1172], ["N", 0.6667, 0.6667, 0.1172], ["N", 0.8333, 1.0, 0.1172], ["N", 0.6667, 0.1667, 0.1172], ["N", 0.8333, 0.5, 0.1172], ["N", 0.0, 0.8333, 0.1172], ["N", 1.0, 0.3333, 0.1172], ["Ga", 0.1667, 0.6667, 0.1565], ["Ga", 0.3333, 1.0, 0.1565], ["Ga", 0.1667, 0.1667, 0.1565], ["Ga", 0.3333, 0.5, 0.1565], ["Ga", 0.5, 0.8333, 0.1565], ["Ga", 0.5, 0.3333, 0.1565], ["Ga", 0.6667, 0.6667, 0.1565], ["Ga", 0.8333, 1.0, 0.1565], ["Ga", 0.6667, 0.1667, 0.1565], ["Ga", 0.8333, 0.5, 0.1565], ["Ga", 0.0, 0.8333, 0.1565], ["Ga", 1.0, 0.3333, 0.1565], ["N", 0.0, 0.5, 0.1693], ["N", 0.1667, 0.8333, 0.1693], ["N", 0.0, 0.0, 0.1693], ["N", 0.1667, 0.3333, 0.1693], ["N", 0.3333, 0.6667, 0.1693], ["N", 0.3333, 0.1667, 0.1693], ["N", 0.5, 0.5, 0.1693], ["N", 0.6667, 0.8333, 0.1693], ["N", 0.5, 0.0, 0.1693], ["N", 0.6667, 0.3333, 0.1693], ["N", 0.8333, 0.6667, 0.1693], ["N", 0.8333, 0.1667, 0.1693], ["Ga", 0.0, 0.5, 0.2086], ["Ga", 0.1667, 0.8333, 0.2086], ["Ga", 0.0, 0.0, 0.2086], ["Ga", 0.1667, 0.3333, 0.2086], ["Ga", 0.3333, 0.6667, 0.2086], ["Ga", 0.3333, 0.1667, 0.2086], ["Ga", 0.5, 0.5, 0.2086], ["Ga", 0.6667, 0.8333, 0.2086], ["Ga", 0.5, 0.0, 0.2086], ["Ga", 0.6667, 0.3333, 0.2086], ["Ga", 0.8333, 0.6667, 0.2086], ["Ga", 0.8333, 0.1667, 0.2086], ["N", 0.1667, 0.6667, 0.2215], ["N", 0.3333, 1.0, 0.2215], ["N", 0.1667, 0.1667, 0.2215], ["N", 0.3333, 0.5, 0.2215], ["N", 0.5, 0.8333, 0.2215], ["N", 0.5, 0.3333, 0.2215], ["N", 0.6667, 0.6667, 0.2215], ["N", 0.8333, 1.0, 0.2215], ["N", 0.6667, 0.1667, 0.2215], ["N", 0.8333, 0.5, 0.2215], ["N", 0.0, 0.8333, 0.2215], ["N", 1.0, 0.3333, 0.2215], ["H", 0.3333, 1.0, 0.2419], ["H", 0.1667, 0.1667, 0.2419], ["H", 0.3333, 0.5, 0.2419], ["H", 0.5, 0.8333, 0.2419], ["H", 0.6667, 0.6667, 0.2419], ["H", 0.6667, 0.1667, 0.2419], ["H", 0.8333, 0.5, 0.2419], ["H", 0.0, 0.8333, 0.2419], ["H", 1.0, 0.3333, 0.2419], ["O", 0.1657, 0.8591, 0.601], ["O", 0.831, 0.6352, 0.9631], ["O", 0.3869, 0.3335, 0.6841], ["Ge", 0.3919, 0.71, 0.6576], ["O", 0.6321, 0.5156, 0.7762], ["O", 0.987, 0.3816, 0.6419], ["O", 0.6252, 0.0956, 0.8408], ["O", 0.2418, 0.4448, 0.7078], ["Ge", 0.0501, 0.0375, 0.9335], ["O", 0.8238, 0.978, 0.7047], ["O", 0.4828, 0.162, 0.9144], ["O", 0.9089, 0.6555, 0.7579], ["Ge", 0.9753, 0.7272, 0.943], ["O", 0.2775, 0.5343, 0.9174], ["Ge", 0.2039, 0.2767, 0.6871], ["O", 0.1401, 0.7183, 0.7253], ["O", 0.8552, 0.173, 0.5983], ["O", 0.4172, 0.3711, 0.9158], ["O", 0.8712, 0.1825, 0.7431], ["O", 0.6088, 0.5759, 0.8286], ["O", 0.9756, 0.0027, 0.7568], ["O", 0.152, 0.104, 0.8218], ["O", 0.3144, 0.1639, 0.6011], ["O", 0.8068, 0.7871, 0.7945], ["O", 0.2004, 0.0328, 0.9226], ["Ge", 0.3084, 0.1835, 0.8039], ["O", 0.2628, 0.7964, 0.7787], ["Ge", 0.3609, 0.092, 0.9411], ["O", 0.4837, 0.0341, 0.9576], ["O", 0.6764, 0.5374, 0.6475], ["O", 0.9967, 0.1295, 0.9128], ["Ge", 0.54, 0.3309, 0.9024], ["O", 0.7177, 0.4278, 0.9108], ["O", 0.9133, 0.8493, 0.9287], ["O", 0.094, 0.5102, 0.7602], ["O", 0.1747, 0.3093, 0.6006], ["O", 0.8701, 0.7925, 0.6556], ["Ge", 0.8419, 0.0122, 0.7396], ["Ge", 0.0623, 0.5565, 0.6321], ["O", 0.5475, 0.9613, 0.7938], ["Ge", 0.9338, 0.4844, 0.8304], ["O", 0.7155, 0.9102, 0.9078], ["O", 0.1565, 0.2935, 0.7564], ["Ge", 0.5356, 0.0237, 0.6334], ["O", 0.4267, 0.7303, 0.6914], ["O", 0.7382, 0.1817, 0.6922], ["O", 0.6749, 0.3715, 0.5996], ["Ge", 0.8281, 0.0902, 0.9017], ["O", 0.5318, 0.5236, 0.599], ["Ge", 0.8061, 0.6278, 0.7864], ["O", 0.2031, 0.369, 0.9634], ["O", 0.768, 0.6443, 0.8753], ["Ge", 0.855, 0.219, 0.6308], ["O", 0.5348, 0.5639, 0.7177], ["Ge", 0.8469, 0.5551, 0.8901], ["O", 0.3519, 0.6727, 0.9646], ["O", 0.025, 0.2653, 0.6948], ["Hf", 0.0043, 0.9716, 0.796], ["Ge", 0.5971, 0.5421, 0.8621], ["O", 0.8268, 0.4512, 0.6693], ["O", 0.1312, 0.827, 0.9608], ["Ge", 0.484, 0.0279, 0.8179], ["O", 0.6828, 0.1836, 0.6371], ["Ge", 0.86, 0.1245, 0.686], ["O", 0.0532, 0.8252, 0.804], ["Ge", 0.4004, 0.6031, 0.7153], ["O", 0.6794, 0.3156, 0.9614], ["Ge", 0.4333, 0.5366, 0.9108], ["O", 0.1664, 0.2524, 0.6521], ["O", 0.6853, 0.8871, 0.7533], ["Ge", 0.5112, 0.5184, 0.7987], ["Ge", 0.9565, 0.624, 0.7267], ["O", 0.9875, 0.6627, 0.6416], ["Ge", 0.6801, 0.5155, 0.6137], ["O", 0.0346, 0.066, 0.9664], ["O", 0.5244, 0.8676, 0.6425], ["O", 0.8632, 0.094, 0.6516], ["O", 0.2207, 0.6578, 0.6492], ["O", 0.3997, 0.2891, 0.7418], ["Ge", 0.2206, 0.6799, 0.7526], ["O", 0.0073, 0.0146, 0.6014], ["O", 0.7734, 0.1157, 0.9653], ["Ge", 0.2959, 0.0116, 0.6184], ["O", 0.3201, 0.8971, 0.8302], ["Ge", 0.7254, 0.8066, 0.9332], ["O", 0.491, 0.6612, 0.7925], ["O", 0.0482, 0.5541, 0.5979], ["O", 0.8985, 0.3136, 0.8229], ["O", 0.629, 0.3585, 0.7119], ["O", 0.3607, 0.6602, 0.598], ["Ge", 0.8425, 0.6222, 0.6665], ["Ge", 0.7663, 0.3494, 0.6976], ["Hf", 0.9781, 0.8381, 0.6237], ["O", 0.9059, 0.4865, 0.8652], ["O", 0.8812, 0.6717, 0.701], ["O", 0.4775, 0.5828, 0.8768], ["O", 0.9863, 0.6595, 0.9119], ["Ge", 0.1584, 0.1721, 0.6209], ["O", 0.4552, 0.1662, 0.8088], ["Ge", 0.181, 0.7789, 0.8098], ["O", 0.8608, 0.1293, 0.8676], ["Hf", 0.0482, 0.3542, 0.7353], ["O", 0.8291, 0.5282, 0.8112], ["O", 0.661, 0.8139, 0.5998], ["Hf", 0.6461, 0.8557, 0.7909], ["Ge", 0.8019, 0.1403, 0.8355], ["O", 0.2155, 0.0864, 0.7736], ["O", 0.3737, 0.6811, 0.7431], ["O", 0.3912, 0.0253, 0.6474], ["O", 0.4605, 0.0098, 0.6001], ["Ge", 0.2159, 0.185, 0.7447], ["O", 0.5411, 0.3628, 0.8676], ["O", 0.7422, 0.1766, 0.9145], ["Ge", 0.2123, 0.521, 0.9509], ["O", 0.3531, 0.1967, 0.9651], ["O", 0.4578, 0.6077, 0.6442], ["Ge", 0.4877, 0.385, 0.7135], ["O", 0.1569, 0.0171, 0.6381], ["O", 0.0533, 0.515, 0.9599], ["Ge", 0.5092, 0.6698, 0.6117], ["O", 0.8273, 0.6722, 0.5989], ["O", 0.3586, 0.3598, 0.8016], ["O", 0.1084, 0.6104, 0.8234], ["O", 0.8239, 0.0218, 0.8133], ["O", 0.5913, 0.6368, 0.9286], ["O", 0.158, 0.137, 0.7112], ["O", 0.7241, 0.848, 0.9657], ["Ge", 0.6754, 0.1699, 0.9472], ["O", 0.9081, 0.4423, 0.7209]]}, "structure_after_r2scan": {"lattice_angstrom": [[9.567, 5.524, 0.0], [-9.567, 5.524, 0.0], [0.0, 0.0, 49.8]], "sites_fractional": [["Ga", 0.0052, 0.5041, 0.5635], ["Ga", 0.1668, 0.8336, 0.5637], ["Ga", 0.9986, 0.0041, 0.5641], ["Ga", 0.1662, 0.3305, 0.5652], ["Ga", 0.3343, 0.6674, 0.5627], ["Ga", 0.3303, 0.168, 0.5631], ["Ga", 0.5, 0.4999, 0.561], ["Ga", 0.667, 0.8347, 0.5636], ["Ga", 0.4976, 0.0013, 0.5638], ["Ga", 0.6687, 0.3377, 0.5633], ["Ga", 0.8333, 0.6676, 0.5615], ["Ga", 0.8354, 0.1702, 0.5636], ["N", 0.1707, 0.6717, 0.5501], ["N", 0.3319, 0.0018, 0.5508], ["N", 0.1648, 0.1657, 0.5502], ["N", 0.3315, 0.4971, 0.5504], ["N", 0.5016, 0.8379, 0.5506], ["N", 0.4985, 0.3321, 0.5505], ["N", 0.6668, 0.6678, 0.5494], ["N", 0.8324, 0.0009, 0.5508], ["N", 0.6659, 0.1687, 0.5517], ["N", 0.8369, 0.5022, 0.5502], ["N", 0.0004, 0.8363, 0.5512], ["N", 0.0032, 0.3364, 0.5511], ["Ga", 0.1673, 0.6676, 0.5112], ["Ga", 0.3331, 0.0001, 0.5115], ["Ga", 0.1662, 0.1668, 0.5114], ["Ga", 0.3321, 0.4989, 0.5113], ["Ga", 0.5004, 0.8343, 0.5115], ["Ga", 0.4996, 0.3327, 0.5111], ["Ga", 0.6668, 0.6674, 0.5107], ["Ga", 0.8332, 0.9999, 0.5116], ["Ga", 0.6665, 0.1667, 0.5118], ["Ga", 0.8342, 0.5001, 0.5112], ["Ga", 0.0006, 0.8344, 0.5115], ["Ga", 0.0011, 0.334, 0.5118], ["N", 0.0, 0.5, 0.4984], ["N", 0.1667, 0.8333, 0.4984], ["N", 0.0, 0.0, 0.4984], ["N", 0.1667, 0.3333, 0.4984], ["N", 0.3333, 0.6667, 0.4984], ["N", 0.3333, 0.1667, 0.4984], ["N", 0.5, 0.5, 0.4984], ["N", 0.6667, 0.8333, 0.4984], ["N", 0.5, 0.0, 0.4984], ["N", 0.6667, 0.3333, 0.4984], ["N", 0.8333, 0.6667, 0.4984], ["N", 0.8333, 0.1667, 0.4984], ["Ga", 0.0, 0.5, 0.4591], ["Ga", 0.1667, 0.8333, 0.4591], ["Ga", 0.0, 0.0, 0.4591], ["Ga", 0.1667, 0.3333, 0.4591], ["Ga", 0.3333, 0.6667, 0.4591], ["Ga", 0.3333, 0.1667, 0.4591], ["Ga", 0.5, 0.5, 0.4591], ["Ga", 0.6667, 0.8333, 0.4591], ["Ga", 0.5, 0.0, 0.4591], ["Ga", 0.6667, 0.3333, 0.4591], ["Ga", 0.8333, 0.6667, 0.4591], ["Ga", 0.8333, 0.1667, 0.4591], ["N", 0.1667, 0.6667, 0.4462], ["N", 0.3333, 1.0, 0.4462], ["N", 0.1667, 0.1667, 0.4462], ["N", 0.3333, 0.5, 0.4462], ["N", 0.5, 0.8333, 0.4462], ["N", 0.5, 0.3333, 0.4462], ["N", 0.6667, 0.6667, 0.4462], ["N", 0.8333, 1.0, 0.4462], ["N", 0.6667, 0.1667, 0.4462], ["N", 0.8333, 0.5, 0.4462], ["N", 0.0, 0.8333, 0.4462], ["N", 1.0, 0.3333, 0.4462], ["Ga", 0.1667, 0.6667, 0.4069], ["Ga", 0.3333, 1.0, 0.4069], ["Ga", 0.1667, 0.1667, 0.4069], ["Ga", 0.3333, 0.5, 0.4069], ["Ga", 0.5, 0.8333, 0.4069], ["Ga", 0.5, 0.3333, 0.4069], ["Ga", 0.6667, 0.6667, 0.4069], ["Ga", 0.8333, 1.0, 0.4069], ["Ga", 0.6667, 0.1667, 0.4069], ["Ga", 0.8333, 0.5, 0.4069], ["Ga", 0.0, 0.8333, 0.4069], ["Ga", 1.0, 0.3333, 0.4069], ["N", 0.0, 0.5, 0.3941], ["N", 0.1667, 0.8333, 0.3941], ["N", 0.0, 0.0, 0.3941], ["N", 0.1667, 0.3333, 0.3941], ["N", 0.3333, 0.6667, 0.3941], ["N", 0.3333, 0.1667, 0.3941], ["N", 0.5, 0.5, 0.3941], ["N", 0.6667, 0.8333, 0.3941], ["N", 0.5, 0.0, 0.3941], ["N", 0.6667, 0.3333, 0.3941], ["N", 0.8333, 0.6667, 0.3941], ["N", 0.8333, 0.1667, 0.3941], ["Ga", 0.0, 0.5, 0.3548], ["Ga", 0.1667, 0.8333, 0.3548], ["Ga", 0.0, 0.0, 0.3548], ["Ga", 0.1667, 0.3333, 0.3548], ["Ga", 0.3333, 0.6667, 0.3548], ["Ga", 0.3333, 0.1667, 0.3548], ["Ga", 0.5, 0.5, 0.3548], ["Ga", 0.6667, 0.8333, 0.3548], ["Ga", 0.5, 0.0, 0.3548], ["Ga", 0.6667, 0.3333, 0.3548], ["Ga", 0.8333, 0.6667, 0.3548], ["Ga", 0.8333, 0.1667, 0.3548], ["N", 0.1667, 0.6667, 0.3419], ["N", 0.3333, 1.0, 0.3419], ["N", 0.1667, 0.1667, 0.3419], ["N", 0.3333, 0.5, 0.3419], ["N", 0.5, 0.8333, 0.3419], ["N", 0.5, 0.3333, 0.3419], ["N", 0.6667, 0.6667, 0.3419], ["N", 0.8333, 1.0, 0.3419], ["N", 0.6667, 0.1667, 0.3419], ["N", 0.8333, 0.5, 0.3419], ["N", 0.0, 0.8333, 0.3419], ["N", 1.0, 0.3333, 0.3419], ["H", 0.3333, 1.0, 0.3215], ["H", 0.1667, 0.1667, 0.3215], ["H", 0.3333, 0.5, 0.3215], ["H", 0.5, 0.8333, 0.3215], ["H", 0.6667, 0.6667, 0.3215], ["H", 0.6667, 0.1667, 0.3215], ["H", 0.8333, 0.5, 0.3215], ["H", 0.0, 0.8333, 0.3215], ["H", 1.0, 0.3333, 0.3215], ["Ga", 0.0047, 0.4979, 0.9969], ["Ga", 0.159, 0.8271, 0.9985], ["Ga", 0.9999, 0.0015, 0.0005], ["Ga", 0.1655, 0.3287, 0.9992], ["Ga", 0.3368, 0.6701, 0.0009], ["Ga", 0.3313, 0.1658, 0.0012], ["Ga", 0.4975, 0.498, 0.0062], ["Ga", 0.6722, 0.8363, 0.0001], ["Ga", 0.4966, 0.0008, 0.9984], ["Ga", 0.6705, 0.3306, 0.9984], ["Ga", 0.8324, 0.662, 0.9995], ["Ga", 0.8258, 0.1588, 0.0003], ["N", 0.1661, 0.6662, 0.0125], ["N", 0.3279, 0.994, 0.0117], ["N", 0.1686, 0.1682, 0.014], ["N", 0.3323, 0.4997, 0.014], ["N", 0.5051, 0.8386, 0.0117], ["N", 0.5041, 0.3334, 0.0127], ["N", 0.6668, 0.6641, 0.013], ["N", 0.8354, 0.0001, 0.0142], ["N", 0.66, 0.163, 0.0135], ["N", 0.837, 0.4962, 0.0119], ["N", 0.9965, 0.8316, 0.0124], ["N", 0.9964, 0.3287, 0.0115], ["Ga", 0.1654, 0.6664, 0.0516], ["Ga", 0.3324, 0.9981, 0.0515], ["Ga", 0.1666, 0.1673, 0.0524], ["Ga", 0.3316, 0.4996, 0.0529], ["Ga", 0.5013, 0.8351, 0.0516], ["Ga", 0.5013, 0.3321, 0.0524], ["Ga", 0.6685, 0.6678, 0.0526], ["Ga", 0.8343, 0.0008, 0.0524], ["Ga", 0.6656, 0.166, 0.052], ["Ga", 0.8344, 0.4988, 0.0512], ["Ga", 0.9999, 0.8335, 0.0516], ["Ga", 0.9991, 0.3331, 0.0511], ["N", 0.0, 0.5, 0.065], ["N", 0.1667, 0.8333, 0.065], ["N", 0.0, 0.0, 0.065], ["N", 0.1667, 0.3333, 0.065], ["N", 0.3333, 0.6667, 0.065], ["N", 0.3333, 0.1667, 0.065], ["N", 0.5, 0.5, 0.065], ["N", 0.6667, 0.8333, 0.065], ["N", 0.5, 0.0, 0.065], ["N", 0.6667, 0.3333, 0.065], ["N", 0.8333, 0.6667, 0.065], ["N", 0.8333, 0.1667, 0.065], ["Ga", 0.0, 0.5, 0.1043], ["Ga", 0.1667, 0.8333, 0.1043], ["Ga", 0.0, 0.0, 0.1043], ["Ga", 0.1667, 0.3333, 0.1043], ["Ga", 0.3333, 0.6667, 0.1043], ["Ga", 0.3333, 0.1667, 0.1043], ["Ga", 0.5, 0.5, 0.1043], ["Ga", 0.6667, 0.8333, 0.1043], ["Ga", 0.5, 0.0, 0.1043], ["Ga", 0.6667, 0.3333, 0.1043], ["Ga", 0.8333, 0.6667, 0.1043], ["Ga", 0.8333, 0.1667, 0.1043], ["N", 0.1667, 0.6667, 0.1172], ["N", 0.3333, 1.0, 0.1172], ["N", 0.1667, 0.1667, 0.1172], ["N", 0.3333, 0.5, 0.1172], ["N", 0.5, 0.8333, 0.1172], ["N", 0.5, 0.3333, 0.1172], ["N", 0.6667, 0.6667, 0.1172], ["N", 0.8333, 1.0, 0.1172], ["N", 0.6667, 0.1667, 0.1172], ["N", 0.8333, 0.5, 0.1172], ["N", 0.0, 0.8333, 0.1172], ["N", 1.0, 0.3333, 0.1172], ["Ga", 0.1667, 0.6667, 0.1565], ["Ga", 0.3333, 1.0, 0.1565], ["Ga", 0.1667, 0.1667, 0.1565], ["Ga", 0.3333, 0.5, 0.1565], ["Ga", 0.5, 0.8333, 0.1565], ["Ga", 0.5, 0.3333, 0.1565], ["Ga", 0.6667, 0.6667, 0.1565], ["Ga", 0.8333, 1.0, 0.1565], ["Ga", 0.6667, 0.1667, 0.1565], ["Ga", 0.8333, 0.5, 0.1565], ["Ga", 0.0, 0.8333, 0.1565], ["Ga", 1.0, 0.3333, 0.1565], ["N", 0.0, 0.5, 0.1693], ["N", 0.1667, 0.8333, 0.1693], ["N", 0.0, 0.0, 0.1693], ["N", 0.1667, 0.3333, 0.1693], ["N", 0.3333, 0.6667, 0.1693], ["N", 0.3333, 0.1667, 0.1693], ["N", 0.5, 0.5, 0.1693], ["N", 0.6667, 0.8333, 0.1693], ["N", 0.5, 0.0, 0.1693], ["N", 0.6667, 0.3333, 0.1693], ["N", 0.8333, 0.6667, 0.1693], ["N", 0.8333, 0.1667, 0.1693], ["Ga", 0.0, 0.5, 0.2086], ["Ga", 0.1667, 0.8333, 0.2086], ["Ga", 0.0, 0.0, 0.2086], ["Ga", 0.1667, 0.3333, 0.2086], ["Ga", 0.3333, 0.6667, 0.2086], ["Ga", 0.3333, 0.1667, 0.2086], ["Ga", 0.5, 0.5, 0.2086], ["Ga", 0.6667, 0.8333, 0.2086], ["Ga", 0.5, 0.0, 0.2086], ["Ga", 0.6667, 0.3333, 0.2086], ["Ga", 0.8333, 0.6667, 0.2086], ["Ga", 0.8333, 0.1667, 0.2086], ["N", 0.1667, 0.6667, 0.2215], ["N", 0.3333, 1.0, 0.2215], ["N", 0.1667, 0.1667, 0.2215], ["N", 0.3333, 0.5, 0.2215], ["N", 0.5, 0.8333, 0.2215], ["N", 0.5, 0.3333, 0.2215], ["N", 0.6667, 0.6667, 0.2215], ["N", 0.8333, 1.0, 0.2215], ["N", 0.6667, 0.1667, 0.2215], ["N", 0.8333, 0.5, 0.2215], ["N", 0.0, 0.8333, 0.2215], ["N", 1.0, 0.3333, 0.2215], ["H", 0.3333, 1.0, 0.2419], ["H", 0.1667, 0.1667, 0.2419], ["H", 0.3333, 0.5, 0.2419], ["H", 0.5, 0.8333, 0.2419], ["H", 0.6667, 0.6667, 0.2419], ["H", 0.6667, 0.1667, 0.2419], ["H", 0.8333, 0.5, 0.2419], ["H", 0.0, 0.8333, 0.2419], ["H", 1.0, 0.3333, 0.2419], ["O", 0.1615, 0.852, 0.6015], ["O", 0.8373, 0.6271, 0.9635], ["O", 0.36, 0.3168, 0.6853], ["Ge", 0.3864, 0.7034, 0.6589], ["O", 0.6149, 0.4971, 0.7778], ["O", 0.9783, 0.3743, 0.6428], ["O", 0.6134, 0.082, 0.8422], ["O", 0.2168, 0.4275, 0.7097], ["Ge", 0.0479, 0.0256, 0.9331], ["O", 0.8023, 0.9616, 0.7055], ["O", 0.4835, 0.1541, 0.9161], ["O", 0.8947, 0.6437, 0.7595], ["Ge", 0.9801, 0.7168, 0.9431], ["O", 0.2757, 0.5287, 0.9178], ["Ge", 0.1766, 0.2583, 0.6882], ["O", 0.1223, 0.6984, 0.7272], ["O", 0.8466, 0.1633, 0.5994], ["O", 0.4155, 0.3636, 0.9178], ["O", 0.8539, 0.1624, 0.7447], ["O", 0.6002, 0.5582, 0.8298], ["O", 0.9651, 0.9886, 0.7575], ["O", 0.1352, 0.0872, 0.8237], ["O", 0.3087, 0.1578, 0.6013], ["O", 0.7933, 0.7693, 0.7963], ["O", 0.1992, 0.0234, 0.9221], ["Ge", 0.2916, 0.1663, 0.8057], ["O", 0.2461, 0.7792, 0.7806], ["Ge", 0.3548, 0.0787, 0.9417], ["O", 0.478, 0.0238, 0.9583], ["O", 0.6705, 0.5288, 0.6478], ["O", 0.9909, 0.1175, 0.9132], ["Ge", 0.5372, 0.3224, 0.9043], ["O", 0.7147, 0.4208, 0.9126], ["O", 0.9139, 0.8369, 0.9284], ["O", 0.0743, 0.4918, 0.7627], ["O", 0.1704, 0.3043, 0.6013], ["O", 0.865, 0.7831, 0.6567], ["Ge", 0.827, 0.9939, 0.7404], ["Ge", 0.0565, 0.5486, 0.6327], ["O", 0.534, 0.9432, 0.7958], ["Ge", 0.9216, 0.4665, 0.8314], ["O", 0.709, 0.8972, 0.9099], ["O", 0.1372, 0.2755, 0.758], ["Ge", 0.5295, 0.0196, 0.6344], ["O", 0.4101, 0.7112, 0.693], ["O", 0.7144, 0.1658, 0.6941], ["O", 0.6726, 0.3696, 0.5996], ["Ge", 0.8216, 0.0754, 0.9024], ["O", 0.5281, 0.5203, 0.5994], ["Ge", 0.7892, 0.6087, 0.7878], ["O", 0.1963, 0.365, 0.9637], ["O", 0.7647, 0.6327, 0.8763], ["Ge", 0.8452, 0.2126, 0.6317], ["O", 0.5079, 0.539, 0.7208], ["Ge", 0.8428, 0.5426, 0.891], ["O", 0.3488, 0.6688, 0.9648], ["O", 0.0006, 0.2498, 0.6961], ["Hf", 0.9916, 0.9539, 0.7977], ["Ge", 0.5932, 0.5292, 0.8633], ["O", 0.8145, 0.4394, 0.6714], ["O", 0.1359, 0.8237, 0.9607], ["Ge", 0.4706, 0.0109, 0.8196], ["O", 0.6743, 0.1825, 0.6376], ["Ge", 0.8355, 0.1088, 0.6872], ["O", 0.0416, 0.8101, 0.8072], ["Ge", 0.3778, 0.583, 0.717], ["O", 0.6802, 0.3066, 0.962], ["Ge", 0.4312, 0.5285, 0.9121], ["O", 0.1402, 0.2331, 0.653], ["O", 0.6737, 0.8672, 0.7549], ["Ge", 0.4961, 0.5014, 0.8006], ["Ge", 0.9387, 0.6074, 0.7282], ["O", 0.9805, 0.6525, 0.643], ["Ge", 0.6768, 0.5124, 0.614], ["O", 0.04, 0.0584, 0.966], ["O", 0.5183, 0.8665, 0.6457], ["O", 0.8405, 0.0815, 0.6528], ["O", 0.2146, 0.6475, 0.6499], ["O", 0.3704, 0.2583, 0.7424], ["Ge", 0.2017, 0.6607, 0.7548], ["O", 0.0018, 0.008, 0.6019], ["O", 0.7585, 0.097, 0.9664], ["Ge", 0.2906, 0.0067, 0.6187], ["O", 0.3094, 0.8782, 0.8326], ["Ge", 0.727, 0.7946, 0.9344], ["O", 0.4765, 0.6451, 0.7955], ["O", 0.0393, 0.5473, 0.5985], ["O", 0.8873, 0.296, 0.8242], ["O", 0.606, 0.3427, 0.7128], ["O", 0.3545, 0.6554, 0.5985], ["Ge", 0.834, 0.6114, 0.6676], ["Ge", 0.7453, 0.3349, 0.6992], ["Hf", 0.9743, 0.8306, 0.6251], ["O", 0.8919, 0.4652, 0.8661], ["O", 0.868, 0.659, 0.7024], ["O", 0.4791, 0.5761, 0.8785], ["O", 0.9867, 0.6468, 0.9119], ["Ge", 0.148, 0.1638, 0.6213], ["O", 0.4368, 0.1462, 0.8107], ["Ge", 0.1686, 0.7625, 0.8121], ["O", 0.8483, 0.1068, 0.8681], ["Hf", 0.029, 0.3375, 0.7372], ["O", 0.8167, 0.5093, 0.812], ["O", 0.6539, 0.8116, 0.6004], ["Hf", 0.6334, 0.8385, 0.7925], ["Ge", 0.7886, 0.1229, 0.8365], ["O", 0.1971, 0.0684, 0.7757], ["O", 0.3548, 0.6623, 0.7452], ["O", 0.3848, 0.0221, 0.6479], ["O", 0.4564, 0.0025, 0.6008], ["Ge", 0.1853, 0.1582, 0.746], ["O", 0.5357, 0.3502, 0.8694], ["O", 0.7395, 0.1654, 0.9151], ["Ge", 0.2088, 0.5179, 0.951], ["O", 0.35, 0.1873, 0.9652], ["O", 0.4568, 0.6065, 0.6448], ["Ge", 0.4596, 0.3611, 0.7149], ["O", 0.1517, 0.0111, 0.6386], ["O", 0.0515, 0.5164, 0.96], ["Ge", 0.5034, 0.6651, 0.612], ["O", 0.8243, 0.6705, 0.5995], ["O", 0.3439, 0.343, 0.8043], ["O", 0.0966, 0.5942, 0.8257], ["O", 0.8095, 0.0036, 0.8145], ["O", 0.5849, 0.6272, 0.9315], ["O", 0.1291, 0.1174, 0.712], ["O", 0.7423, 0.8378, 0.9673], ["Ge", 0.6679, 0.158, 0.9474], ["O", 0.8838, 0.4235, 0.7235]]}, "definitions": "The barrier for holes is the channel's valence edge less the insulator's, and that for electrons is the insulator's conduction edge less the channel's. By our own rule, the glass's valence edge passes over one filled level for every 20 anions, which in oxides usually puts it 0.2 to 0.7 eV under the highest, and with nitrogen can put it further. Its conduction edge passes over up to as many empty levels that are spread over fewer than ten atoms.", "run_times": ["r²SCAN and HSE06 on the channel's crystal (4 atoms): 11 s on 16 vCPUs (Intel Xeon).", "melt, quench and vibrations of the glass with PET-MAD, 6 runs (114 atoms): 2,131 to 3,121 s each on 4 vCPUs (AMD EPYC).", "r²SCAN relaxation of the glass in the DFT code, 6 runs (114 atoms): 159 to 600 s each on 16 vCPUs (AMD EPYC, Intel Xeon).", "levels of the glass in the DFT code, once with HSE06 and twice with dielectric-dependent PBE0, 6 runs (114 atoms): 840 to 1,752 s each on 16 vCPUs (Intel Xeon).", "melt and quench of the insulator on the channel with PET-MAD, 10 runs (297 atoms): 1,336 to 2,138 s each on 16 vCPUs (AMD EPYC).", "r²SCAN relaxation of the stack in the DFT code, 10 runs (387 atoms): 383 to 816 s each on 16 vCPUs (AMD EPYC, Intel Xeon)."]}